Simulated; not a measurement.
{"formula": "Y2MgFeC", "space_group": "P4/mmm", "property": "surface energy and work function", "of": {"face": "(0 0 1)", "termination": "half a plane of MgFe, with Y2C at 1.90 Å beneath it as cut"}, "method": {"name": "r²SCAN on a slab", "program": "dft", "known_error": "In our r²SCAN tests on four faces of Fe and Ni, work functions were 0.25 to 1.0 eV too low, and Fe's mean surface energy matched measurement; other magnets' are untested."}, "notes": ["The slab was started in the crystal's magnetic order, and no other was tried at the face.", "The surface stress is rough: in our test on one face of a metal, it went from 0.8 to 1.9 N/m with the mesh and the thickness.", "The moments are sizes, for each element's outermost atoms, however deep those lie. Each is within a sphere whose radius is about 0.4 of its atom's shortest bond, so a change in that bond at the face changes the value by that alone.", "The cut leaves half of one plane on each side, and a face that ends in a whole plane can have very different values.", "The cut breaks 15.6 Y–Fe (3.16 Å), 15.6 Y–Mg (3.16 Å), 7.8 Mg–Fe (3.58 Å) and 3.9 Fe–C (1.90 Å) bonds per nm², for the two new faces together.", "The slab is bare and stoichiometric. A learned potential (PET-OMat) chose its cut and starting positions, from which r²SCAN relaxed it. A reconstruction may have been missed, and no other thickness was tried.", "The remaining notes are on the crystal's structure and ground state.", "r²SCAN puts the magnetic metals Cr, Fe and Co too low in energy beside many of their compounds, so one that has been made can seem unstable, most of all where that element is among its competing phases.", "r²SCAN can give a metal moments that are too large, or that the real one lacks, and can choose the wrong order."], "values": {"surface_energy_J_per_m2": 1.51, "work_function_eV": 3.47, "tensile_surface_stress_averaged_over_directions_N_per_m": 1.8, "outer_atoms_move_out_from_slab_middle_A": {"Mg": 0.48, "Fe": -0.09}, "moment_within_spheres_of_topmost_atoms_μB": {"Fe": 2.44}, "their_moment_within_spheres_in_the_crystal_μB": {"Fe": 2.03}}, "structure": {"cell": {"a": 5.069, "c": 3.791}, "sites": [["Y", "2e", 0, 0.5, 0.5], ["Mg", "1a", 0, 0, 0], ["Fe", "1c", 0.5, 0.5, 0], ["C", "1d", 0.5, 0.5, 0.5]], "relaxed_in": "r²SCAN", "starting_structure": "a calculated one from the Open Quantum Materials Database", "slab": {"atoms": 40, "thickness_A": 15.2, "surface_cell": {"a": 5.07, "b": 10.14, "gamma": 90.0}}}, "ground_state": {"method": "r²SCAN", "program": "dft", "energy_above_hull_meV_per_atom": 57, "magnetic_order": "antiferromagnetic"}, "notes_on_the_results": {"notes": ["Another cut of this face gives 1.44 J/m², as the mean of its two sides."]}, "run_times": {"this_property": ["The learned potential PET-OMat, first guess at the structure, which DFT may not use (10 atoms): 7 s on 4 vCPUs (Intel Xeon).", "The learned potential PET-OMat, screening and relaxations of candidate slabs, 3 runs (at most 96 atoms): from 46 s (1 face) to 5.3 min (12 faces) on 16 vCPUs, summing to 7.2 min.", "r²SCAN relaxation in a fixed cell, 5 runs (spin-polarised, cell with vacuum): from 2.1 min (30 atoms, 30 k-points, 5 steps) to 4.3 min (30 atoms, 40 k-points, 5 steps) on 16 vCPUs, summing to 16 min.", "r²SCAN single point, 9 runs (spin-polarised): from 13 s (10 atoms, 1,089 k-points) to 8.5 min (30 atoms, 64 k-points, cell with vacuum) on 16 vCPUs, summing to 26 min.", "Together these used 13 vCPU-hours.", "These runs were for 5 cuts of its faces together."]}}